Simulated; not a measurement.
{"formula": "Cr2Ni3Rh3", "space_group": "Pmmm", "property": "orbital make-up of the electronic states", "method": {"name": "r²SCAN, with Löwdin's projections of the states", "program": "our DFT code", "known_error": "In our tests on 61 crystals, our DFT code and VASP agreed within 0.05 eV on a centre and 1 point on a share nine times in ten, but another choice of orbitals often changes a share by 10 to 60% of itself, and typically moves a centre by 0.1 eV, or by 0.3 for an early metal's d and 0.7 for a metal's p."}, "notes": ["Our DFT code projects the states on free atoms' orbitals, made orthogonal by Löwdin's method, and our own script averages over energy, so counts and shares are approximate.", "A shell's centre is the mean energy of the middle 80% of its filled states, over all its element's atoms, and its marks are the means around their 10% and 90% points. Its count includes its share of the bonds, so a formally empty shell has one too.", "Energies are from the Fermi level, and states are counted down to −12 eV, or −17 for Cr 3d. A shell may have gaps between its marks, so its centre is a mean and needn't be a level. Weight in a distant band can pull a mark far out, and the centre too.", "Densities of states are of both spins, and are converged to about 5%, except beside narrow peaks and in dips. Those at the Fermi level are averaged over about 0.1 eV, so beside a steep edge they take in its tail.", "The rest of the states lies in shells that aren't named, such as most elements' outer s, or in no orbital, as between the atoms. Most metals' empty p shells aren't projected on, so their neighbours' counts and shares take in part of that weight.", "The remaining notes are on the crystal's structure and ground state.", "r²SCAN puts the magnetic metals Cr, Fe and Co too low in energy beside many of their compounds, so one that has been made can seem unstable, most of all where that element is among its competing phases.", "r²SCAN can give a metal moments that are too large, or that the real one lacks, and can choose the wrong order."], "structure": {"cell": {"a": 3.695, "b": 3.735, "c": 7.209}, "sites": [["Cr", "2q", 0, 0, 0.2469], ["Ni", "1e", 0, 0.5, 0], ["Ni", "2t", 0.5, 0.5, 0.2466], ["Rh", "1b", 0.5, 0, 0], ["Rh", "1d", 0.5, 0, 0.5], ["Rh", "1g", 0, 0.5, 0.5]], "relaxed_in": "r²SCAN", "starting_structure": "a calculated one from the Alexandria database"}, "values": {"filled_shells": {"Cr 3d": {"electrons_per_atom": 4.9, "centre_eV": -2.44, "lower_mark_eV": -4.8, "upper_mark_eV": -0.5}, "Ni 3d": {"electrons_per_atom": 8.7, "centre_eV": -2.19, "lower_mark_eV": -4.1, "upper_mark_eV": -0.7}, "Rh 4d": {"electrons_per_atom": 8.3, "centre_eV": -3.17, "lower_mark_eV": -5.2, "upper_mark_eV": -0.8}}, "states_at_the_fermi_level_per_eV_per_atom": 0.88, "mean_states_per_eV_per_atom_in_ranges_from_the_fermi_level": {"−1.5 to 0 eV": 1.38, "−0.3 to 0 eV": 1.0, "0 to 0.3 eV": 0.91, "0 to 1.5 eV": 0.78}, "shares_at_the_fermi_level_percent": {"Ni 3d": 37, "Rh 4d": 28, "Cr 3d": 27, "the rest": 8}, "states_at_the_fermi_level_per_eV_per_atom_of_its_element": {"Cr 3d": 0.96, "Ni 3d": 0.86, "Rh 4d": 0.66}}, "ground_state": {"method": "r²SCAN", "program": "our DFT code", "energy_above_hull_meV_per_atom": 32, "magnetic_order": "ferrimagnetic"}, "notes_on_the_results": {"notes": ["Within 1.5 eV of the Fermi level the density of states, per eV and atom and averaged over about 0.1 eV, is highest (1.90) at the lower end of that range. Within 1.5 eV of the Fermi level it is lowest (0.43) at +1.05 eV."]}, "run_times": {"this_property": ["Our DFT code, r²SCAN single point with density of states (8 atoms, 500 k-points, 2,916-point k-mesh for the density of states, spin-polarised): 53 s on 16 vCPUs (AMD EPYC)."]}}